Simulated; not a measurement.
{"formula": "Ba(H2PO2)2", "space_group": "Ccce", "property": "Seebeck coefficient against doping and temperature", "of": {"carriers": "holes"}, "method": {"name": "Boltzmann equation at a constant relaxation time, on HSE06's bands with spin–orbit coupling, as our own script fitted them to its levels and r²SCAN's", "program": "The DFT code and BoltzTraP2 26.3.1", "known_error": "In our only tests with gaps over 1 eV in r²SCAN, on three oxides and TiCoSb, whose gaps reach 2.2 eV, it fell short of all 14 measured coefficients, typically by a third."}, "notes": ["BoltzTraP2 interpolated the bands from 135 k-points that symmetry leaves distinct, and misses further points near the edges by about 1 meV.", "Each mass is that of one parabolic band with as many holes and the same conductivity or Seebeck coefficient.", "The values without an axis are for grains of all orientations side by side.", "While one sign of carrier conducts, the coefficient depends on how the relaxation time changes with energy, and not on its length. The second set of values has scattering in proportion to the density of states, which in doped crystals missed measurements by more, nearly always falling short, and sometimes had the wrong sign.", "The highest power factor is sought among the dopings of 10¹⁷ to 10²¹ per cm³ that give the coefficient the carriers' own sign, and leave the Fermi level within 0.5 eV of the gap.", "Doping only moves the Fermi level in the static crystal's bands, which is crude at 10²¹ per cm³. Phonon drag and polarons are left out, and whether the crystal can be so doped or so heated isn't calculated.", "The remaining notes are on the crystal's structure and ground state.", "The gap in r²SCAN+rVV10 is typically 20 to 30% too narrow, by our tests."], "values": {"net_doping_per_cm3": [1e+18, 1e+19, 1e+20, 1e+21], "seebeck_coefficient_microvolt_per_K": {"300 K": [607, 409, 215, 59], "600 K": [686, 488, 291, 114], "900 K": [735, 536, 339, 152]}, "seebeck_coefficient_with_scattering_by_density_of_states_microvolt_per_K": {"300 K": [572, 374, 181, 17], "600 K": [639, 441, 243, 57], "900 K": [682, 484, 286, 94]}, "seebeck_coefficient_by_axis_microvolt_per_K": {"a": {"300 K": [605, 407, 213, 63], "600 K": [688, 490, 294, 120], "900 K": [740, 541, 344, 158]}, "b": {"300 K": [602, 404, 209, 43], "600 K": [669, 471, 273, 86], "900 K": [711, 513, 315, 124]}, "c": {"300 K": [646, 448, 252, 84], "600 K": [725, 527, 330, 144], "900 K": [768, 570, 372, 179]}}, "conductivity_over_relaxation_time_1e18_per_ohm_m_s": {"300 K": [0.017, 0.17, 1.6, 13], "600 K": [0.014, 0.14, 1.4, 11], "900 K": [0.011, 0.11, 1.1, 8.8]}, "conductivity_over_relaxation_time_by_axis_1e18_per_ohm_m_s": {"a": {"300 K": [0.03, 0.3, 2.9, 23], "600 K": [0.025, 0.25, 2.4, 20], "900 K": [0.02, 0.2, 1.9, 16]}, "b": {"300 K": [0.017, 0.17, 1.7, 12], "600 K": [0.013, 0.13, 1.3, 8.9], "900 K": [0.0092, 0.091, 0.89, 6.7]}, "c": {"300 K": [0.0034, 0.034, 0.36, 4.3], "600 K": [0.0039, 0.039, 0.39, 3.9], "900 K": [0.0036, 0.036, 0.36, 3.4]}}, "fermi_level_below_the_valence_band_top_eV": {"300 K": [-0.13, -0.07, 0.0, 0.13], "600 K": [-0.3, -0.18, -0.06, 0.1], "900 K": [-0.51, -0.33, -0.15, 0.06]}, "conductivity_mass_in_electron_masses": {"300 K": [1.7, 1.7, 1.7, 2.2], "600 K": [2.0, 2.0, 2.1, 2.6], "900 K": [2.6, 2.6, 2.7, 3.2]}, "seebeck_mass_in_electron_masses": {"300 K": [2.4, 2.4, 2.3, 2.0], "600 K": [2.2, 2.2, 2.2, 2.1], "900 K": [2.2, 2.2, 2.2, 2.1]}, "highest_power_factor_over_relaxation_time_1e10_W_per_m_K2_s": {"300 K": 8.2, "600 K": 16, "900 K": 21}, "doping_at_that_power_factor_per_cm3": {"300 K": 2e+20, "600 K": 4e+20, "900 K": 7e+20}, "seebeck_coefficient_at_that_power_factor_microvolt_per_K": {"300 K": 160, "600 K": 170, "900 K": 178}, "gap_of_these_bands_eV": 6.58}, "structure": {"origin_choice": 2, "cell": {"a": 6.259, "b": 15.062, "c": 6.125}, "sites": [["Ba", "4a", 0, 0.25, 0.25], ["H", "16i", 0.1208, 0.0436, 0.6195], ["P", "8f", 0, 0.6021, 0.25], ["O", "16i", 0.1497, 0.1543, 0.896]], "relaxed_in": "r²SCAN+rVV10", "starting_structure": "a measured one from the Crystallography Open Database"}, "ground_state": {"method": "r²SCAN+rVV10", "program": "dft", "energy_above_hull_meV_per_atom": 53, "magnetic_order": "none"}, "notes_on_the_results": {"notes": ["The bands are r²SCAN's, corrected by a fit to HSE06's own levels at 38 k-points. Near the edges the fit misses a point that is left out of it by about 1 meV, on average.", "The bands have a gap of 6.58 eV, against a gap of 5.57 eV in r²SCAN with spin–orbit coupling.", "Within 0.3 eV of their top, the valence bands have maxima at Γ (one valley) and at the zone-boundary point k = (0, 1, 0) (one valley, 0.27 eV lower). Here k is in the reciprocal axes of the conventional cell. Valleys with a barrier of under 15 meV between them count as one."]}, "run_times": {"this_property": ["r²SCAN single point, 2 runs (22 atoms): 8 s (36 k-points) and 17 s (144 k-points) on 4 vCPUs (AMD EPYC).", "r²SCAN single point with band energies (22 atoms, 36 k-points, bands at 63 k-points): 9 s on 16 vCPUs (AMD EPYC).", "r²SCAN single point with band energies (22 atoms, 36 k-points, bands at 11 k-points): 10 s on 4 vCPUs (AMD EPYC).", "r²SCAN+SOC single point with band energies, 5 runs (22 atoms, 36 k-points): from 13 s (bands at 8 k-points) to 87 s (bands at 118 k-points) on 16 vCPUs (Intel Xeon), summing to 2.9 min.", "Gaussian-process model of a hybrid's correction to the bands, 3 runs: 1 to 2 s each on 4 vCPUs (AMD EPYC), summing to 4 s.", "HSE06+SOC single point with band energies, 2 runs (22 atoms, 3×3×3 k-mesh, light settings): 3.2 min (bands at 12 k-points) and 3.5 min (bands at 18 k-points) on 16 vCPUs (Intel Xeon).", "BoltzTraP2, band interpolation and Boltzmann transport (22 atoms, 13 bands, 135 irreducible k-points): 4 s on 4 vCPUs (AMD EPYC).", "BoltzTraP2, band interpolation and search for valleys (22 atoms, 13 bands, 135 irreducible k-points): 2 s on 4 vCPUs (AMD EPYC).", "Together these used 2.6 vCPU-hours."]}}